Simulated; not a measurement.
{"step": "TiI4* + SiI3* → TiI3* + SiI4*", "face": "C54-TiSi₂(111)", "about": "Part of a network of reactions for the thermal atomic layer deposition of TiSi2 on itself. The slab was cut from the crystal at rev-vdW-DF2's lattice (a = 4.805, b = 8.267, c = 8.541 Å), and is 6.9 Å thick, with its lowest 42% of atoms held and Si outermost. In rev-vdW-DF2 it had the lowest surface energy of 26 endings of 9 low-index faces that aren't polar, each in its smallest cell, at chemical potentials midway between those of the film's equilibria with its two neighbouring solids. In rev-vdW-DF2's tests of this slab with Cl, CO and an adatom, a finer k-mesh than the energies' moved an energy of adsorption by up to 0.01 eV (1.1%), a wider cell (where the site was the same) by 0.006 eV (0.5%), and more held layers by 0.04 eV (3.5%), where the percentages are of those energies' mean size. The film is taken to be this form of the crystal, though it may grow in another, or be amorphous.", "method": "Plane-wave PAW DFT in our DFT code. rev-vdW-DF2 made the structures and vibrations, from starts that learned potentials proposed, and r²SCAN+rVV10, optB88-vdW and RPBE are single points on those structures. optB88-vdW is close kin to rev-vdW-DF2, so their agreement shows little, and RPBE has no dispersion, so it binds large fragments too weakly. A star marks what is adsorbed. Each fragment is alone in its cell on a clean face, where a film that grows is crowded and rough. Energies are electronic, with no zero-point energy unless they say so. The slab is Ti32Si64, with its lowest 40 atoms held, in a cell of 1.82 nm² by 25 Å, with a dipole correction. Its k-mesh is 2×2 shifted for structures and 2×2 shifted for energies, which are extrapolated from a Gaussian smearing of 0.2 eV. Each energy had a search for lower electronic states. rev-vdW-DF2's also tested for a magnet, and the other methods have spin only where it found one. Wavenumbers are with the slab held still, so by the reduced mass the stretch of a bond to one of its atoms is too low, by up to about half where that atom is much the lighter. Reactants and products are each at their lowest found, and apart, from runs that aren't among those timed here. For a metal complex that any cycle doses, a whole silane, H2, O2, O3 and N2O, that is only among the forms in which it lands from the gas. Atoms count as bonded within 1.22 times the sum of their covalent radii plus 0.1 Å, and hollows of different stacking aren't told apart.", "search": "The learned potential PET-MAD began 18 scans and 40 guesses with the bonds half made, and refined the lowest, which it also tried at 24 other places. Another learned potential climbed from 32 copies of the lowest tops. DFT tried 2 of the lowest paths, and a lower one may exist. Moves between sites and conformers are taken to be faster than the step. One calculator jumped between all these structures, which is the likely cause of any warning on its trajectory's energy.", "known_errors": ["Against 15 barriers of small molecules on Ru, Rh, Ir and NiAl, derived from measurements (three are those of functionals that match molecular beams, one of them RPBE), the mean absolute error was 0.41 eV (46% of the mean size) in rev-vdW-DF2, 0.50 (55%) in r²SCAN+rVV10, 0.35 (39%) in optB88-vdW and 0.16 (18%) in RPBE. On average rev-vdW-DF2 put the 7 from the gas 0.56 eV (77%) too low, the 5 splittings on the surface 0.29 eV (31%) too low and the 3 recombinations 0.28 eV (22%) too high. In rev-vdW-DF2, 29 differences between them of over 0.2 eV (0.87 on average) were 58% off, and 86% had the right sign. So rev-vdW-DF2 missed our pass mark (0.2 eV and 25%, with differences under 50% off and 85% right in sign). RPBE met it. Trends between faces are barely tested. No measured case had a halogen, a precursor or a large ligand, or was on Mo or a silicide.", "In all 26 whole reactions that were checked against tabulated enthalpies (of metal halides, carbonyls and RuO₄), all four methods put the way from the gaseous precursor to the film too far uphill, by a mean 1.6 to 1.9 eV a molecule (47% to 57% of the mean size). Their spread doesn't show this error, and how it's shared among the steps is unknown.", "A random 162 steps were searched again on PET-MAD alone, about three times as hard and from another seed. In rev-vdW-DF2 its top was over 0.1 eV lower (about 14% of a typical barrier) in 24, and that much higher in 11. Only 10 of the lower ones were converged saddles that lead to the products, and those were at most 0.5 eV lower.", "As a test of the program alone, VASP made r²SCAN+rVV10 single points on the same structures for 1099 steps of smaller fragments without spin. Its barriers differed from our DFT code's by a mean 0.004 eV (0.6% of their mean size), and by at most 0.03."], "outcome": "The top is a saddle that was converged on DFT's forces, with a negative curvature along its mode. DFT relaxations from its two sides gave the structures before and after it. Those could stop at 0.05 eV/Å, so either may be a shelf and no true minimum.", "top_above_the_reactants_eV": {"rev-vdW-DF2": 0.8, "r²SCAN+rVV10": 0.75, "optB88-vdW": 0.72, "RPBE": 0.88, "range": "0.16 eV, 20% of their mean size (0.08 eV without RPBE)"}, "reaction_energy_eV": {"rev-vdW-DF2": 0.63, "r²SCAN+rVV10": 0.48, "optB88-vdW": 0.65, "RPBE": 0.42, "range": "0.23 eV, 42% of their mean size (0.17 eV without RPBE)", "signs": "agree"}, "rates": {"about": "By transition-state theory, at kT/h over the highest in free energy of the top and the two sides, with no tunnelling, diffusion or count of equivalent paths. Where two fragments meet, a constant is per site, and is to be multiplied by both coverages. The adsorbate's atoms vibrate harmonically on a rigid slab, with imaginary modes and those under 50 cm⁻¹ raised to that, which understates the entropy of what is loosely bound.", "°C": [200, 300, 400], "forward": {"rev-vdW-DF2_zero_point_change_to_the_top_eV": 0.0, "rev-vdW-DF2_prefactor_over_the_top_at_300_°C_per_s": "3.2e+12", "log10_rate_constant_per_s": {"rev-vdW-DF2": [4.0, 5.5, 6.6], "r²SCAN+rVV10": [4.5, 5.9, 6.9], "optB88-vdW": [4.9, 6.2, 7.2], "RPBE": [3.2, 4.8, 6.0], "range": [1.7, 1.4, 1.2], "range_without_RPBE": [0.9, 0.7, 0.6]}}, "backward": {"rev-vdW-DF2_zero_point_change_to_the_top_eV": -0.01, "rev-vdW-DF2_prefactor_over_the_top_at_300_°C_per_s": "1.6e+12", "log10_rate_constant_per_s": {"rev-vdW-DF2": [10.5, 10.8, 11.0], "r²SCAN+rVV10": [9.4, 9.9, 10.2], "optB88-vdW": [11.6, 11.7, 11.8], "RPBE": [7.4, 8.3, 8.9], "range": [4.2, 3.4, 2.9], "range_without_RPBE": [2.2, 1.8, 1.6]}}}, "in_rev-vdW-DF2": {"apart": {"TiI4*": "Ti to 2 Si; I to 1 Si and 1 Ti (×2); I to 1 Si", "SiI3*": "I to 1 Si; Si to 1 Si and 1 Ti", "TiI3*": "Ti to 4 Si and 2 Ti; I to 1 Ti (×2); I to 1 Si and 1 Ti", "SiI4*": "I to 1 Ti"}, "along_the_path": {"before": {"eV_against_the_top_on_the_structures_mesh": -0.17, "parting_Ti1–I2_Å": 2.91, "forming_I2–Si7_Å": 3.31, "bonded": "Ti to 2 Si; I to 1 Si and 1 Ti (×2); I to 1 Si; Si to 1 Si; I to 1 Ti"}, "top": {"eV_against_the_top_on_the_structures_mesh": 0.0, "parting_Ti1–I2_Å": 3.73, "forming_I2–Si7_Å": 3.07, "bonded": "Ti to 2 Si; I to 1 Si and 1 Ti (×2); Si to 1 Si; I to 1 Ti"}, "after": {"eV_against_the_top_on_the_structures_mesh": -0.06, "parting_Ti1–I2_Å": 4.36, "forming_I2–Si7_Å": 3.02, "bonded": "Ti to 2 Si and 1 Ti; I to 1 Si and 1 Ti (×2); Si to 1 Si; I to 1 Ti"}}, "at_the_top": {"bonds_to_the_slab_Å": {"Ti1–Si(s)": [2.59, 2.6], "I2–Si(s)": [2.95], "I2–Ti(s)": [3.0], "I3–Ti(s)": [3.02], "I3–Si(s)": [3.04], "Si7–Si(s)": [2.46], "I9–Ti(s)": [3.04]}, "own_bonds_Å": {"Ti1–I3": 2.74, "Ti1–I4": 2.67, "Ti1–I5": 2.61, "I2–Si7": 3.07, "I6–Si7": 2.49, "Si7–I8": 2.54, "Si7–I9": 2.67}, "bader_charge_e": -0.58, "bader_charges_e": {"Ti1": 1.38, "I2": -0.36, "I3": -0.41, "I4": -0.45, "I5": -0.44, "I6": -0.4, "Si7": 0.86, "I8": -0.38, "I9": -0.38}, "work_function_eV": {"clean": 4.68, "with_it": 4.96}, "d_band_centre_of_the_bonded_atoms_when_clean_eV": 1.13, "largest_move_of_a_slab_atom_Å": 0.28, "wavenumbers_cm-1": "26i 18 20 20 29 32 35 37 44 47 53 54 62 65 68 73 80 82 91 105 109 180 198 239 264 323 352", "structure_Å": "Ti1 0.00 0.00 1.60; I2 3.03 -2.15 1.95; I3 -2.05 1.74 2.13; I4 1.79 1.69 2.62; I5 -0.91 -1.86 3.19; I6 5.22 0.22 4.46; Si7 5.87 -1.09 2.44; I8 6.50 -3.44 3.17; I9 8.34 -0.17 2.06; Si(s) -1.01 -0.41 -0.75; Si(s) 0.88 -1.80 -0.05; Ti(s) 3.23 -1.31 -0.93; Ti(s) -1.62 1.99 -0.85; Si(s) -4.02 1.59 -0.18; Si(s) 5.45 -0.35 0.13; Ti(s) 7.73 0.34 -0.88"}}, "notes": ["SiI4* is taken as it lands from the gas, with no full bond from its Si to the slab. A form with one may be much lower, and may be the one in which it lands on another face.", "Whatever has over nine atoms other than H, or touched its own image, is in a wider cell than the rest. Each energy is taken against its own cell's clean slab."], "run_times": ["a search for a fragment's poses with the learned potential PET-MAD (101 atoms): 1,446 s on 16 vCPUs (Intel Xeon).", "a search for a step's saddles with the learned potential PET-MAD (105 atoms): 2,760 s on 16 vCPUs (Intel Xeon).", "rev-vdW-DF2 search for a saddle and its ends in our DFT code, with the learned potential PET-MAD choosing the steps, 2 runs (105 atoms): 485 to 2,096 s each on 16 vCPUs (AMD EPYC, Intel Xeon).", "rev-vdW-DF2 relaxation of a slab in our DFT code (96 atoms): 48 s on 16 vCPUs (AMD EPYC).", "rev-vdW-DF2 single point on a slab in our DFT code, with a search for lower electronic states, 3 runs (96 to 105 atoms): 31 to 345 s each on 16 vCPUs (AMD EPYC).", "r²SCAN+rVV10 single point on a slab in our DFT code, with a search for lower electronic states, 2 runs (96 to 105 atoms): 92 to 117 s each on 16 vCPUs (AMD EPYC).", "optB88-vdW single point on a slab in our DFT code, with a search for lower electronic states, 2 runs (96 to 105 atoms): 30 to 41 s each on 16 vCPUs (AMD EPYC).", "RPBE single point on a slab in our DFT code, with a search for lower electronic states, 2 runs (96 to 105 atoms): 22 to 53 s each on 16 vCPUs (AMD EPYC, Intel Xeon).", "searches for saddles and their ends with a learned potential, and not DFT (105 atoms): 40 s on one shared H100.", "rev-vdW-DF2 force constants of an adsorbate by finite differences in our DFT code, 2 runs (105 atoms): 431 to 768 s each on 16 vCPUs (Intel Xeon)."]}